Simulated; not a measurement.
{"formula": "Pb4MnSb6S14", "space_group": "P2_1/c", "property": "electric field gradients and quadrupole couplings", "method": {"name": "r²SCAN", "program": "dft", "known_error": "In our tests on 74 crystals, none a known magnet or with a U, 83 quadrupole couplings lay typically 10% from the measured ones, but small ones can be far off, and in four salts with nearly degenerate d orbitals Fe's Mössbauer splittings were mostly 1.6 to 3 times too large."}, "notes": ["The gradients are for atoms at rest. Vzz is the tensor's principal value of largest size. A coupling is the size of eQVzz/h, for the isotope's tabulated quadrupole moment Q (Stone, IAEA, INDC(NDS)-0833, 2021). A site's number counts its element's sites in the structure's order.", "Spin–orbit coupling is left out, which can move the gradients at and beside Pb and Sb. In our tests it moved some heavy elements' by next to nothing, and Bi's in Bi₂Se₃ by over half.", "We haven't compared a gradient at Pb1 and Pb2 with measurement, so the known error doesn't cover it.", "The gradients are those of the magnetic state, whose order, uneven filling of the orbitals or slight distortion can give a site a gradient or an asymmetry that the structure's symmetry forbids. Where it makes a site's atoms differ, the largest is given. An NQR line leaves out the hyperfine field of that order, which would split it.", "The remaining notes are on the crystal's structure and ground state.", "r²SCAN can choose the wrong magnetic order, or give one to a crystal that really has none."], "caution": "Some of these results are doubtful; see the notes after them.", "values": {"sites": {"Pb1": {"Vzz_1e21_V_per_m2": -5.06, "asymmetry": 0.82}, "Pb2": {"Vzz_1e21_V_per_m2": -3.19, "asymmetry": 0.07}, "Mn": {"Vzz_1e21_V_per_m2": -6.24, "asymmetry": 0.47, "isotope": "55Mn", "quadrupole_coupling_size_MHz": 49.8, "highest_NQR_line_MHz": 14.4}, "Sb1": {"Vzz_1e21_V_per_m2": -24.3, "asymmetry": 0.78, "Vzz_axis": "at 41° to its shortest bond (to S)", "isotope": "121Sb", "quadrupole_coupling_size_MHz": 319, "highest_NQR_line_MHz": 87.6}, "Sb2": {"Vzz_1e21_V_per_m2": -20.9, "asymmetry": 0.16, "Vzz_axis": "at 38° to its shortest bond (to S)", "isotope": "121Sb", "quadrupole_coupling_size_MHz": 274, "highest_NQR_line_MHz": 81.8}, "Sb3": {"Vzz_1e21_V_per_m2": -23.6, "asymmetry": 0.54, "Vzz_axis": "at 40° to its shortest bond (to S)", "isotope": "121Sb", "quadrupole_coupling_size_MHz": 310, "highest_NQR_line_MHz": 88.5}, "S1": {"Vzz_1e21_V_per_m2": 9.72, "asymmetry": 0.29, "isotope": "33S", "quadrupole_coupling_size_MHz": 16.3, "highest_NQR_line_MHz": 8.27}, "S2": {"Vzz_1e21_V_per_m2": -10.7, "asymmetry": 0.58, "isotope": "33S", "quadrupole_coupling_size_MHz": 18.0, "highest_NQR_line_MHz": 9.48}, "S3": {"Vzz_1e21_V_per_m2": -8.99, "asymmetry": 0.99, "isotope": "33S", "quadrupole_coupling_size_MHz": 15.1, "highest_NQR_line_MHz": 8.69}, "S4": {"Vzz_1e21_V_per_m2": 10.2, "asymmetry": 0.83, "isotope": "33S", "quadrupole_coupling_size_MHz": 17.2, "highest_NQR_line_MHz": 9.53}, "S5": {"Vzz_1e21_V_per_m2": 9.23, "asymmetry": 0.2, "isotope": "33S", "quadrupole_coupling_size_MHz": 15.5, "highest_NQR_line_MHz": 7.79}, "S6": {"Vzz_1e21_V_per_m2": 9.31, "asymmetry": 0.13, "isotope": "33S", "quadrupole_coupling_size_MHz": 15.6, "highest_NQR_line_MHz": 7.84}, "S7": {"Vzz_1e21_V_per_m2": 9.6, "asymmetry": 0.16, "isotope": "33S", "quadrupole_coupling_size_MHz": 16.1, "highest_NQR_line_MHz": 8.09}}}, "structure": {"cell": {"a": 4.1, "b": 19.448, "c": 15.865, "beta": 92.52}, "sites": [["Pb", "4e", 0.0498, 0.1409, 0.1836], ["Pb", "4e", 0.0852, 0.2459, 0.4217], ["Mn", "2a", 0, 0, 0], ["Sb", "4e", 0.3336, 0.6614, 0.877], ["Sb", "4e", 0.3472, 0.5555, 0.1044], ["Sb", "4e", 0.3868, 0.0577, 0.8143], ["S", "4e", 0.016, 0.6028, 0.5879], ["S", "4e", 0.0388, 0.0085, 0.2871], ["S", "4e", 0.0699, 0.1067, 0.4992], ["S", "4e", 0.1218, 0.2033, 0.7156], ["S", "4e", 0.3926, 0.7297, 0.4542], ["S", "4e", 0.4257, 0.6625, 0.1856], ["S", "4e", 0.4665, 0.5455, 0.4032]], "relaxed_in": "r²SCAN", "starting_structure": "a measured one from the Crystallography Open Database"}, "ground_state": {"method": "r²SCAN", "program": "dft", "energy_above_hull_meV_per_atom": 3, "magnetic_order": "antiferromagnetic"}, "notes_on_the_results": {"notes": ["By Löwdin's projections, Sb1's p orbital along the axis of Vzz holds 0.92 electrons, and the two across it 0.74 each on average; Sb2's p orbital along the axis of Vzz holds 0.94 electrons, and the two across it 0.74 each on average; Sb3's p orbital along the axis of Vzz holds 0.93 electrons, and the two across it 0.74 each on average. These counts move charge from anions to cations, so they compare only between sites with like neighbours, and to about 0.03 electron. In our tests an imbalance of under 0.2 electron followed the gradient poorly.", "Where the asymmetry is near 1, Vzz's sign and axis say little.", "The remaining notes are on the crystal's structure and ground state.", "Without a U, the gap in r²SCAN of a compound with moments on an open d shell can be several times too narrow."]}, "run_times": {"this_property": ["r²SCAN single point with electric field gradients (100 atoms, 16 k-points, spin-polarised): 13 min on 16 vCPUs (AMD EPYC).", "r²SCAN single point (100 atoms, 16 k-points, spin-polarised): 15 min on 16 vCPUs (AMD EPYC).", "Together these used 7.4 vCPU-hours."]}}